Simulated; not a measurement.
{"series": "Core levels of the products of the adsorption of AcOH on the bare (110) faces of rutile oxides", "what_changes": "the metal", "about": "These values are gathered from the members' own records, and the series may have further members that aren't given here. A pair of members is compared in the methods that have both. The methods disagree on it if two put it in opposite orders, each by more than any stated margin, and it's otherwise too close to tell if one is within that margin. Signs are counted likewise. A percentage is null where the mean size is within the margin. Agreement between methods doesn't show that they're right.", "quantities": [{"quantity": "O 1s binding energy from the clean face's vacuum level, in eV", "methods_and_checks": ["Plane-wave PAW DFT in VASP 6.6.1, as the difference of total energies with and without a core hole, corrected on a surface for the hole's periodic images. Each functional takes the same structure, which r²SCAN+rVV10 in our DFT code relaxed, mostly from a learned potential's proposal. Each element's binding energies are tied to one measured line, so the functionals' agreement on their size shows little, and it's their changes between members that test them. The runs have a frozen core, and on our test molecules r²SCAN's 2p shifts of Al, Si, P and S were on average 6 to 7% larger than all-electron PySCF's, by up to 0.6 eV, and some metals' were off by as large a share or more. A small shift whose initial- and final-state parts nearly cancel can be off by a larger one. A member with unlike atoms of an element gives the sort that its note names. Unless the quantity names an element, that atom can be of another element from one member to the next, as the one that binds comes first. Outside metals each face has its own zero, its vacuum level, so a change of binding energy between faces includes that of their potentials, and spectra wouldn't show it as it stands. Members can differ in their site and coverage, and their own records have the known errors."], "members": [{"member": "bare rutile TiO₂(110)", "note": "1s of O in C2H3O2, bonded to C, and to Ti of the surface", "r²SCAN": 537.89, "HSE06": 537.93, "PBEsol": 537.86}, {"member": "bare rutile SnO₂(110)", "note": "1s of O in C2H3O2, bonded to C, and to Sn of the surface; its sort is unchecked against measurements", "r²SCAN": 538.6, "HSE06": 538.63, "PBEsol": 538.47}], "agreement": {"margin": 0.1, "all methods": {"on_each_member's_sign": {"agree": 2, "disagree": 0}, "on_each_pair's_order": {"agree": 1, "disagree": 0}}, "HSE06 against r²SCAN": {"on_each_member's_sign": {"agree": 2, "disagree": 0}, "on_each_pair's_order": {"agree": 1, "disagree": 0}, "mean_difference": 0.035, "mean_absolute_difference_as_percent_of_the_mean_size": 0.0, "mean_absolute_difference_in_changes_between_members_as_percent_of_their_mean_size": 1.4}, "PBEsol against r²SCAN": {"on_each_member's_sign": {"agree": 2, "disagree": 0}, "on_each_pair's_order": {"agree": 1, "disagree": 0}, "mean_difference": -0.08, "mean_absolute_difference_as_percent_of_the_mean_size": 0.0, "mean_absolute_difference_in_changes_between_members_as_percent_of_their_mean_size": 14.1}}}, {"quantity": "shift from free AcOH's O bonded to C, in eV", "methods_and_checks": ["Plane-wave PAW DFT in VASP 6.6.1, as the difference of total energies with and without a core hole, corrected on a surface for the hole's periodic images. Each functional takes the same structure, which r²SCAN+rVV10 in our DFT code relaxed, mostly from a learned potential's proposal. Each element's binding energies are tied to one measured line, so the functionals' agreement on their size shows little, and it's their changes between members that test them. The runs have a frozen core, and on our test molecules r²SCAN's 2p shifts of Al, Si, P and S were on average 6 to 7% larger than all-electron PySCF's, by up to 0.6 eV, and some metals' were off by as large a share or more. A small shift whose initial- and final-state parts nearly cancel can be off by a larger one. A member with unlike atoms of an element gives the sort that its note names. Unless the quantity names an element, that atom can be of another element from one member to the next, as the one that binds comes first. Outside metals each face has its own zero, its vacuum level, so a change of binding energy between faces includes that of their potentials, and spectra wouldn't show it as it stands. Members can differ in their site and coverage, and their own records have the known errors."], "members": [{"member": "bare rutile TiO₂(110)", "note": "1s of O in C2H3O2, bonded to C, and to Ti of the surface; counted from free AcOH's O bonded to C", "r²SCAN": -0.3, "HSE06": -0.27, "PBEsol": -0.4}, {"member": "bare rutile SnO₂(110)", "note": "1s of O in C2H3O2, bonded to C, and to Sn of the surface; counted from free AcOH's O bonded to C; its sort is unchecked against measurements", "r²SCAN": 0.41, "HSE06": 0.44, "PBEsol": 0.21}], "agreement": {"margin": 0.1, "all methods": {"on_each_member's_sign": {"agree": 2, "disagree": 0}, "on_each_pair's_order": {"agree": 1, "disagree": 0}}, "HSE06 against r²SCAN": {"on_each_member's_sign": {"agree": 2, "disagree": 0}, "on_each_pair's_order": {"agree": 1, "disagree": 0}, "mean_difference": 0.03, "mean_absolute_difference_as_percent_of_the_mean_size": 8.5, "mean_absolute_difference_in_changes_between_members_as_percent_of_their_mean_size": 0.0}, "PBEsol against r²SCAN": {"on_each_member's_sign": {"agree": 2, "disagree": 0}, "on_each_pair's_order": {"agree": 1, "disagree": 0}, "mean_difference": -0.15, "mean_absolute_difference_as_percent_of_the_mean_size": 42.3, "mean_absolute_difference_in_changes_between_members_as_percent_of_their_mean_size": 14.1}}}, {"quantity": "C 1s binding energy from the clean face's vacuum level, in eV", "methods_and_checks": ["Plane-wave PAW DFT in VASP 6.6.1, as the difference of total energies with and without a core hole, corrected on a surface for the hole's periodic images. Each functional takes the same structure, which r²SCAN+rVV10 in our DFT code relaxed, mostly from a learned potential's proposal. Each element's binding energies are tied to one measured line, so the functionals' agreement on their size shows little, and it's their changes between members that test them. The runs have a frozen core, and on our test molecules r²SCAN's 2p shifts of Al, Si, P and S were on average 6 to 7% larger than all-electron PySCF's, by up to 0.6 eV, and some metals' were off by as large a share or more. A small shift whose initial- and final-state parts nearly cancel can be off by a larger one. A member with unlike atoms of an element gives the sort that its note names. Unless the quantity names an element, that atom can be of another element from one member to the next, as the one that binds comes first. Outside metals each face has its own zero, its vacuum level, so a change of binding energy between faces includes that of their potentials, and spectra wouldn't show it as it stands. Members can differ in their site and coverage, and their own records have the known errors."], "members": [{"member": "bare rutile TiO₂(110)", "note": "1s of C in C2H3O2, bonded to 2 O and C; its own record has a doubt. Its energy was slow to settle, probably as electrons drifted into a level that the hole pulls down, so every functional's value may include some or all of that transfer.", "HSE06": 294.95, "PBEsol": 294.37}, {"member": "bare rutile SnO₂(110)", "note": "1s of C in C2H3O2, bonded to 2 O and C; its own record has a doubt; its sort is unchecked against measurements. Its energy was slow to settle, probably as electrons drifted into a level that the hole pulls down, so every functional's value may include some or all of that transfer.", "HSE06": 295.65, "PBEsol": 294.94}]}, {"quantity": "shift from free AcOH's C bonded to 2 O and C, in eV", "methods_and_checks": ["Plane-wave PAW DFT in VASP 6.6.1, as the difference of total energies with and without a core hole, corrected on a surface for the hole's periodic images. Each functional takes the same structure, which r²SCAN+rVV10 in our DFT code relaxed, mostly from a learned potential's proposal. Each element's binding energies are tied to one measured line, so the functionals' agreement on their size shows little, and it's their changes between members that test them. The runs have a frozen core, and on our test molecules r²SCAN's 2p shifts of Al, Si, P and S were on average 6 to 7% larger than all-electron PySCF's, by up to 0.6 eV, and some metals' were off by as large a share or more. A small shift whose initial- and final-state parts nearly cancel can be off by a larger one. A member with unlike atoms of an element gives the sort that its note names. Unless the quantity names an element, that atom can be of another element from one member to the next, as the one that binds comes first. Outside metals each face has its own zero, its vacuum level, so a change of binding energy between faces includes that of their potentials, and spectra wouldn't show it as it stands. Members can differ in their site and coverage, and their own records have the known errors."], "members": [{"member": "bare rutile TiO₂(110)", "note": "1s of C in C2H3O2, bonded to 2 O and C; counted from free AcOH's C bonded to 2 O and C; its own record has a doubt. Its energy was slow to settle, probably as electrons drifted into a level that the hole pulls down, so every functional's value may include some or all of that transfer.", "HSE06": -0.53, "PBEsol": -0.8}, {"member": "bare rutile SnO₂(110)", "note": "1s of C in C2H3O2, bonded to 2 O and C; counted from free AcOH's C bonded to 2 O and C; its own record has a doubt; its sort is unchecked against measurements. Its energy was slow to settle, probably as electrons drifted into a level that the hole pulls down, so every functional's value may include some or all of that transfer.", "HSE06": 0.17, "PBEsol": -0.22}]}, {"quantity": "shift from free AcOH's C bonded to 3 H and C, in eV", "methods_and_checks": ["Plane-wave PAW DFT in VASP 6.6.1, as the difference of total energies with and without a core hole, corrected on a surface for the hole's periodic images. Each functional takes the same structure, which r²SCAN+rVV10 in our DFT code relaxed, mostly from a learned potential's proposal. Each element's binding energies are tied to one measured line, so the functionals' agreement on their size shows little, and it's their changes between members that test them. The runs have a frozen core, and on our test molecules r²SCAN's 2p shifts of Al, Si, P and S were on average 6 to 7% larger than all-electron PySCF's, by up to 0.6 eV, and some metals' were off by as large a share or more. A small shift whose initial- and final-state parts nearly cancel can be off by a larger one. A member with unlike atoms of an element gives the sort that its note names. Unless the quantity names an element, that atom can be of another element from one member to the next, as the one that binds comes first. Outside metals each face has its own zero, its vacuum level, so a change of binding energy between faces includes that of their potentials, and spectra wouldn't show it as it stands. Members can differ in their site and coverage, and their own records have the known errors."], "members": [{"member": "bare rutile TiO₂(110)", "note": "1s of C in C2H3O2, bonded to 3 H and C; counted from free AcOH's C bonded to 3 H and C", "r²SCAN": -0.34, "HSE06": -0.29, "PBEsol": -0.41}, {"member": "bare rutile SnO₂(110)", "note": "1s of C in C2H3O2, bonded to 3 H and C; counted from free AcOH's C bonded to 3 H and C; its sort is unchecked against measurements", "r²SCAN": -0.1, "HSE06": -0.04, "PBEsol": -0.24}], "agreement": {"margin": 0.1, "all methods": {"on_each_member's_sign": {"agree": 1, "disagree": 0, "too_close_to_tell": 1}, "on_each_pair's_order": {"agree": 1, "disagree": 0}}, "HSE06 against r²SCAN": {"on_each_member's_sign": {"agree": 1, "disagree": 0, "too_close_to_tell": 1}, "on_each_pair's_order": {"agree": 1, "disagree": 0}, "mean_difference": 0.055, "mean_absolute_difference_as_percent_of_the_mean_size": 25.0, "mean_absolute_difference_in_changes_between_members_as_percent_of_their_mean_size": 4.2}, "PBEsol against r²SCAN": {"on_each_member's_sign": {"agree": 1, "disagree": 0, "too_close_to_tell": 1}, "on_each_pair's_order": {"agree": 1, "disagree": 0}, "mean_difference": -0.105, "mean_absolute_difference_as_percent_of_the_mean_size": 47.7, "mean_absolute_difference_in_changes_between_members_as_percent_of_their_mean_size": 29.2}}}, {"quantity": "shift from the substrate's own line, of a surface atom that the species has changed, in eV", "methods_and_checks": ["Plane-wave PAW DFT in VASP 6.6.1, as the difference of total energies with and without a core hole, corrected on a surface for the hole's periodic images. Each functional takes the same structure, which r²SCAN+rVV10 in our DFT code relaxed, mostly from a learned potential's proposal. Each element's binding energies are tied to one measured line, so the functionals' agreement on their size shows little, and it's their changes between members that test them. The runs have a frozen core, and on our test molecules r²SCAN's 2p shifts of Al, Si, P and S were on average 6 to 7% larger than all-electron PySCF's, by up to 0.6 eV, and some metals' were off by as large a share or more. A small shift whose initial- and final-state parts nearly cancel can be off by a larger one. A member with unlike atoms of an element gives the sort that its note names. Unless the quantity names an element, that atom can be of another element from one member to the next, as the one that binds comes first. Outside metals each face has its own zero, its vacuum level, so a change of binding energy between faces includes that of their potentials, and spectra wouldn't show it as it stands. Members can differ in their site and coverage, and their own records have the known errors."], "members": [{"member": "bare rutile TiO₂(110)", "note": "2p3/2 of surface Ti bonded to 5 O, and to O of the species; its own record has a doubt. Its energy was slow to settle, probably as electrons drifted into a level that the hole pulls down, so every functional's value may include some or all of that transfer.", "HSE06": 0.25, "PBEsol": 0.18}, {"member": "bare rutile SnO₂(110)", "note": "3d5/2 of surface Sn bonded to 5 O, and to O of the species; its sort is unchecked against measurements", "r²SCAN": 0.31, "HSE06": 0.32, "PBEsol": 0.31}]}]}